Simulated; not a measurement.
{"formula": "LiSrBO3", "space_group": "P2_1/c", "property": "orbital make-up of the electronic states", "method": {"name": "r²SCAN, with Löwdin's projections of the states", "program": "our DFT code", "known_error": "In our tests on 61 crystals, our DFT code and VASP agreed within 0.05 eV on a centre and 1 point on a share nine times in ten, but another choice of orbitals often changes a share by 10 to 60% of itself, and typically moves a centre by 0.1 eV, or by 0.3 for an early metal's d and 0.7 for a metal's p."}, "notes": ["Our DFT code projects the states on free atoms' orbitals, made orthogonal by Löwdin's method, and our own script averages over energy, so counts and shares are approximate.", "A shell's centre is the mean energy of the middle 80% of its filled states, over all its element's atoms, and its marks are the means around their 10% and 90% points. Its count includes its share of the bonds, so a formally empty shell has one too.", "What a shell has below the lowest energy that is counted, as in the 2s bands of N, O and F, is left out, so its count can be short.", "Energies are from the valence-band top, and states are counted down to −12 eV. A shell may have gaps between its marks, so its centre is a mean and needn't be a level. Weight in a distant band can pull a mark far out, and the centre too.", "The shares of the highest filled and the lowest empty state are means over any states that are degenerate with them. Those within 0.3 eV can differ, since a flatter band nearby can outweigh that state.", "The empty d shell of Sr is projected on for the shares, and not for the counts.", "The d shell of Sr is wide enough to take in part of the neighbours' states, so its weight in the filled states can be too high.", "The remaining notes are on the crystal's structure and ground state.", "The gap in r²SCAN is typically 20 to 30% too narrow, by our tests."], "caution": "Some of these results are doubtful; see the notes after them.", "structure": {"cell": {"a": 6.478, "b": 6.699, "c": 7.682, "beta": 122.64}, "sites": [["Li", "4e", 0.0915, 0.0918, 0.1937], ["Sr", "4e", 0.3347, 0.6238, 0.135], ["B", "4e", 0.2359, 0.135, 0.9256], ["O", "4e", 0.0582, 0.1123, 0.7168], ["O", "4e", 0.2574, 0.5098, 0.5621], ["O", "4e", 0.3851, 0.1997, 0.4924]], "relaxed_in": "r²SCAN", "starting_structure": "a measured one from the Crystallography Open Database"}, "values": {"filled_shells": {"B 2p": {"electrons_per_atom": 1.1, "centre_eV": -4.07, "lower_mark_eV": -4.5, "upper_mark_eV": -3.4}, "O 2p": {"electrons_per_atom": 5.1, "centre_eV": -2.37, "lower_mark_eV": -4.9, "upper_mark_eV": -0.6}}, "shares_within_0.3_eV_of_the_valence_band_top_percent": {"O 2p": 97, "Sr 4d": 2, "the rest": 1}, "shares_within_0.3_eV_of_the_conduction_band_bottom_percent": {"Sr 4d": 6, "O 2p": 2, "the rest": 92}, "shares_of_the_highest_filled_state_percent": {"O 2p": 98, "Sr 4d": 1, "the rest": 1}, "shares_of_the_lowest_empty_state_percent": {"Sr 4d": 4, "the rest": 96}}, "ground_state": {"method": "r²SCAN", "program": "our DFT code", "energy_above_hull_meV_per_atom": 0, "magnetic_order": "none"}, "notes_on_the_results": {"notes": ["The rest of the states lies in shells that aren't named, such as most elements' outer s, or in no orbital, as between the atoms. At the conduction-band bottom it is so large that the named shells are a poor description. Most metals' empty p shells aren't projected on, so their neighbours' counts and shares take in part of that weight."]}, "run_times": {"this_property": ["Our DFT code, r²SCAN single point with density of states, 2 runs (24 atoms, 4×4×4 k-mesh, 9×9×9 k-mesh for the density of states): 31 to 39 s each on 16 vCPUs (AMD EPYC).", "Of these, the runs added for the analysis of the shells (methods run: r²SCAN) used 10 vCPU-minutes.", "Of these, the runs added for the analysis of the band edges (methods run: r²SCAN) used 8.3 vCPU-minutes.", "A calculation may also rest on runs that weren't added for it."]}}